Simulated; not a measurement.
{"series": "Wet etching by H₂SO₅, as an oxidant, with 3 further water molecules: Si(SiH₃)–SiH₃, with H or OH on the centre", "what_changes": "the number of OH groups on the centre", "about": "These values are gathered from the members' own records, and the series may have further members that aren't given here. A pair of members is compared in the methods that have both. The methods disagree on it if two put it in opposite orders, each by more than any stated margin, and it's otherwise too close to tell if one is within that margin. Signs are counted likewise. A percentage is null where the mean size is within the margin. Agreement between methods doesn't show that they're right.", "quantities": [{"quantity": "the free-energy barrier at 25 °C, in kJ/mol, as the largest rise from the separate reactants, their complex or an intermediate", "methods_and_checks": ["Each cluster is a free molecule, whose name gives the bond that breaks after a dash, or as atoms 1 and 2 of its SMILES, and one step's rate isn't a film's etch rate. The functionals' values are def2-TZVPD single points by PySCF 2.15.1, in SMD water unless another continuum is named, on B3LYP-D4's structures, which a learned potential proposed, and with B3LYP-D4's vibrations. Any CCSD(T) is Psi4 1.11's DLPNO, with MP2's correction to the basis limit and ωB97M-V's solvation. The separate reactants are the cluster alone, and the etchant with its waters, each at 1 mol/L but for water, which is pure. Every method's barrier is along the path whose top is the lowest found by ωB97M-V, though it may start from a minimum beside that path, and every method's highest free energy is on that same path, which needn't be the lowest by the other methods. These calculations missed their check against measurements. ωB97M-V's barriers are 13 kJ/mol (17%) off on average for molecules in water, and order 49 of 53 clearly different pairs rightly, but its differences are about as far off as the measured ones are large. Against films' etch rates it's 27 kJ/mol (30%) off for Si, Ge and their compounds, and 44 (54%) too low for metals' oxides. It orders only 24 of 35 clear pairs of films rightly, and wrongly makes nitride faster than silica in dilute HF, and Ge slower than Si in H₂O₂.", "In our oxidations by peroxides, ωB97M-V is on average 14 kJ/mol (about 12% of the barrier) above CCSD(T) at 100 highest saddles whose O–O is over 1.7 Å, by up to 49, but on average level with it at 292 shorter ones. So a barrier with a long O–O is probably too high, and its choice between two mechanisms with unlike O–O lengths is unreliable.", "The products' complex is the lowest oxidised form that was found, which may lie further steps beyond the last saddle.", "The etchant's parts start together, and the cost of bringing them together from a dilute bath is left out."], "members": [{"member": "SiH₂(SiH₃)–SiH₃", "note": "Oxidation in one step. Its zero leaves out the coming together of HSO₅⁻ and H₃O⁺ from a dilute bath, whose free energy is +20 kJ/mol by ωB97M-V at 1 mol/L, from three waters round each. Its record lists a doubt.", "ωB97M-V": 134.3, "PBE0-D3(BJ)": 117.3, "r²SCAN-D4": 89.8, "LC-ωPBE-D3(BJ)": 148.1, "ωB97M-V in C-PCM": 152.1}, {"member": "SiH(SiH₃)(OH)–SiH₃", "note": "Oxidation in several steps. Its zero leaves out the coming together of HSO₅⁻ and H₃O⁺ from a dilute bath, whose free energy is +20 kJ/mol by ωB97M-V at 1 mol/L, from three waters round each.", "ωB97M-V": 92.0, "PBE0-D3(BJ)": 77.8, "r²SCAN-D4": 58.2, "LC-ωPBE-D3(BJ)": 110.3, "ωB97M-V in C-PCM": 100.5}, {"member": "Si(SiH₃)(OH)₂–SiH₃", "note": "Oxidation in one step. Its zero leaves out the coming together of HSO₅⁻ and H₃O⁺ from a dilute bath, whose free energy is +20 kJ/mol by ωB97M-V at 1 mol/L, from three waters round each. Its record lists a doubt.", "ωB97M-V": 93.6, "PBE0-D3(BJ)": 86.4, "r²SCAN-D4": 66.1, "LC-ωPBE-D3(BJ)": 102.7, "ωB97M-V in C-PCM": 97.1}], "agreement": {"margin": 4.0, "all methods": {"on_each_member's_sign": {"agree": 3, "disagree": 0}, "on_each_pair's_order": {"agree": 2, "disagree": 1}}, "PBE0-D3(BJ) against ωB97M-V": {"on_each_member's_sign": {"agree": 3, "disagree": 0}, "on_each_pair's_order": {"agree": 2, "disagree": 0, "too_close_to_tell": 1}, "mean_difference": -12.8, "mean_absolute_difference_as_percent_of_the_mean_size": 12.0, "mean_absolute_difference_in_changes_between_members_as_percent_of_their_mean_size": 23.2}, "r²SCAN-D4 against ωB97M-V": {"on_each_member's_sign": {"agree": 3, "disagree": 0}, "on_each_pair's_order": {"agree": 2, "disagree": 0, "too_close_to_tell": 1}, "mean_difference": -35.3, "mean_absolute_difference_as_percent_of_the_mean_size": 33.1, "mean_absolute_difference_in_changes_between_members_as_percent_of_their_mean_size": 40.2}, "LC-ωPBE-D3(BJ) against ωB97M-V": {"on_each_member's_sign": {"agree": 3, "disagree": 0}, "on_each_pair's_order": {"agree": 2, "disagree": 0, "too_close_to_tell": 1}, "mean_difference": 13.7, "mean_absolute_difference_as_percent_of_the_mean_size": 12.9, "mean_absolute_difference_in_changes_between_members_as_percent_of_their_mean_size": 21.7}, "ωB97M-V in C-PCM against ωB97M-V": {"on_each_member's_sign": {"agree": 3, "disagree": 0}, "on_each_pair's_order": {"agree": 2, "disagree": 0, "too_close_to_tell": 1}, "mean_difference": 9.93, "mean_absolute_difference_as_percent_of_the_mean_size": 9.3, "mean_absolute_difference_in_changes_between_members_as_percent_of_their_mean_size": 33.8}}}, {"quantity": "the path's highest free energy above the separate reactants at 25 °C, in kJ/mol", "methods_and_checks": ["Each cluster is a free molecule, whose name gives the bond that breaks after a dash, or as atoms 1 and 2 of its SMILES, and one step's rate isn't a film's etch rate. The functionals' values are def2-TZVPD single points by PySCF 2.15.1, in SMD water unless another continuum is named, on B3LYP-D4's structures, which a learned potential proposed, and with B3LYP-D4's vibrations. Any CCSD(T) is Psi4 1.11's DLPNO, with MP2's correction to the basis limit and ωB97M-V's solvation. The separate reactants are the cluster alone, and the etchant with its waters, each at 1 mol/L but for water, which is pure. Every method's barrier is along the path whose top is the lowest found by ωB97M-V, though it may start from a minimum beside that path, and every method's highest free energy is on that same path, which needn't be the lowest by the other methods. These calculations missed their check against measurements. ωB97M-V's barriers are 13 kJ/mol (17%) off on average for molecules in water, and order 49 of 53 clearly different pairs rightly, but its differences are about as far off as the measured ones are large. Against films' etch rates it's 27 kJ/mol (30%) off for Si, Ge and their compounds, and 44 (54%) too low for metals' oxides. It orders only 24 of 35 clear pairs of films rightly, and wrongly makes nitride faster than silica in dilute HF, and Ge slower than Si in H₂O₂.", "In our oxidations by peroxides, ωB97M-V is on average 14 kJ/mol (about 12% of the barrier) above CCSD(T) at 100 highest saddles whose O–O is over 1.7 Å, by up to 49, but on average level with it at 292 shorter ones. So a barrier with a long O–O is probably too high, and its choice between two mechanisms with unlike O–O lengths is unreliable.", "The products' complex is the lowest oxidised form that was found, which may lie further steps beyond the last saddle.", "The etchant's parts start together, and the cost of bringing them together from a dilute bath is left out."], "members": [{"member": "SiH₂(SiH₃)–SiH₃", "ωB97M-V": 134.3, "PBE0-D3(BJ)": 117.3, "r²SCAN-D4": 89.8, "LC-ωPBE-D3(BJ)": 148.1, "ωB97M-V in C-PCM": 152.1}, {"member": "SiH(SiH₃)(OH)–SiH₃", "ωB97M-V": 92.0, "PBE0-D3(BJ)": 77.8, "r²SCAN-D4": 58.2, "LC-ωPBE-D3(BJ)": 110.3, "ωB97M-V in C-PCM": 100.5}, {"member": "Si(SiH₃)(OH)₂–SiH₃", "ωB97M-V": 93.6, "PBE0-D3(BJ)": 86.4, "r²SCAN-D4": 66.1, "LC-ωPBE-D3(BJ)": 102.7, "ωB97M-V in C-PCM": 97.1}], "agreement": {"margin": 4.0, "all methods": {"on_each_member's_sign": {"agree": 3, "disagree": 0}, "on_each_pair's_order": {"agree": 2, "disagree": 1}}, "PBE0-D3(BJ) against ωB97M-V": {"on_each_member's_sign": {"agree": 3, "disagree": 0}, "on_each_pair's_order": {"agree": 2, "disagree": 0, "too_close_to_tell": 1}, "mean_difference": -12.8, "mean_absolute_difference_as_percent_of_the_mean_size": 12.0, "mean_absolute_difference_in_changes_between_members_as_percent_of_their_mean_size": 23.2}, "r²SCAN-D4 against ωB97M-V": {"on_each_member's_sign": {"agree": 3, "disagree": 0}, "on_each_pair's_order": {"agree": 2, "disagree": 0, "too_close_to_tell": 1}, "mean_difference": -35.3, "mean_absolute_difference_as_percent_of_the_mean_size": 33.1, "mean_absolute_difference_in_changes_between_members_as_percent_of_their_mean_size": 40.2}, "LC-ωPBE-D3(BJ) against ωB97M-V": {"on_each_member's_sign": {"agree": 3, "disagree": 0}, "on_each_pair's_order": {"agree": 2, "disagree": 0, "too_close_to_tell": 1}, "mean_difference": 13.7, "mean_absolute_difference_as_percent_of_the_mean_size": 12.9, "mean_absolute_difference_in_changes_between_members_as_percent_of_their_mean_size": 21.7}, "ωB97M-V in C-PCM against ωB97M-V": {"on_each_member's_sign": {"agree": 3, "disagree": 0}, "on_each_pair's_order": {"agree": 2, "disagree": 0, "too_close_to_tell": 1}, "mean_difference": 9.93, "mean_absolute_difference_as_percent_of_the_mean_size": 9.3, "mean_absolute_difference_in_changes_between_members_as_percent_of_their_mean_size": 33.8}}}, {"quantity": "the free energy of the whole reaction with the neutral reagent, between separate molecules with no explicit water at 25 °C, in kJ/mol", "methods_and_checks": ["Each cluster is a free molecule, whose name gives the bond that breaks after a dash, or as atoms 1 and 2 of its SMILES, and one step's rate isn't a film's etch rate. The functionals' values are def2-TZVPD single points by PySCF 2.15.1, in SMD water unless another continuum is named, on B3LYP-D4's structures, which a learned potential proposed, and with B3LYP-D4's vibrations. Any CCSD(T) is Psi4 1.11's DLPNO, with MP2's correction to the basis limit and ωB97M-V's solvation. The separate reactants are the cluster alone, and the etchant with its waters, each at 1 mol/L but for water, which is pure.", "Against eight measured equilibria, ωB97M-V's net reactions are 28 kJ/mol (109%) too favourable for the four in which HF replaces a borate's OH, and 6 (47%) off on average for the rest."], "members": [{"member": "SiH₂(SiH₃)–SiH₃", "ωB97M-V": -512.2, "PBE0-D3(BJ)": -485.3, "r²SCAN-D4": -491.1, "LC-ωPBE-D3(BJ)": -504.8, "CCSD(T)": -518.3, "ωB97M-V in C-PCM": -513.3}, {"member": "SiH(SiH₃)(OH)–SiH₃", "ωB97M-V": -549.6, "PBE0-D3(BJ)": -522.0, "r²SCAN-D4": -528.9, "LC-ωPBE-D3(BJ)": -541.9, "CCSD(T)": -556.3, "ωB97M-V in C-PCM": -550.6}, {"member": "Si(SiH₃)(OH)₂–SiH₃", "ωB97M-V": -568.3, "PBE0-D3(BJ)": -541.2, "r²SCAN-D4": -549.5, "LC-ωPBE-D3(BJ)": -560.0, "CCSD(T)": -575.8, "ωB97M-V in C-PCM": -569.9}], "agreement": {"margin": 4.0, "all methods": {"on_each_member's_sign": {"agree": 3, "disagree": 0}, "on_each_pair's_order": {"agree": 3, "disagree": 0}}, "PBE0-D3(BJ) against ωB97M-V": {"on_each_member's_sign": {"agree": 3, "disagree": 0}, "on_each_pair's_order": {"agree": 3, "disagree": 0}, "mean_difference": 27.2, "mean_absolute_difference_as_percent_of_the_mean_size": 5.0, "mean_absolute_difference_in_changes_between_members_as_percent_of_their_mean_size": 1.2}, "r²SCAN-D4 against ωB97M-V": {"on_each_member's_sign": {"agree": 3, "disagree": 0}, "on_each_pair's_order": {"agree": 3, "disagree": 0}, "mean_difference": 20.2, "mean_absolute_difference_as_percent_of_the_mean_size": 3.7, "mean_absolute_difference_in_changes_between_members_as_percent_of_their_mean_size": 4.1}, "LC-ωPBE-D3(BJ) against ωB97M-V": {"on_each_member's_sign": {"agree": 3, "disagree": 0}, "on_each_pair's_order": {"agree": 3, "disagree": 0}, "mean_difference": 7.8, "mean_absolute_difference_as_percent_of_the_mean_size": 1.4, "mean_absolute_difference_in_changes_between_members_as_percent_of_their_mean_size": 1.6}, "CCSD(T) against ωB97M-V": {"on_each_member's_sign": {"agree": 3, "disagree": 0}, "on_each_pair's_order": {"agree": 3, "disagree": 0}, "mean_difference": -6.77, "mean_absolute_difference_as_percent_of_the_mean_size": 1.2, "mean_absolute_difference_in_changes_between_members_as_percent_of_their_mean_size": 2.5}, "ωB97M-V in C-PCM against ωB97M-V": {"on_each_member's_sign": {"agree": 3, "disagree": 0}, "on_each_pair's_order": {"agree": 3, "disagree": 0}, "mean_difference": -1.23, "mean_absolute_difference_as_percent_of_the_mean_size": 0.2, "mean_absolute_difference_in_changes_between_members_as_percent_of_their_mean_size": 1.1}}}]}